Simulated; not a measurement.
{"formula": "La3Mn4Si4", "space_group": "I-43m", "property": "orbital make-up of the electronic states", "method": {"name": "r²SCAN, with Löwdin's projections of the states", "program": "our DFT code", "known_error": "In our tests on 61 crystals, our DFT code and VASP agreed within 0.05 eV on a centre and 1 point on a share nine times in ten, but another choice of orbitals often changes a share by 10 to 60% of itself, and typically moves a centre by 0.1 eV, or by 0.3 for an early metal's d and 0.7 for a metal's p."}, "notes": ["Our DFT code projects the states on free atoms' orbitals, made orthogonal by Löwdin's method, and our own script averages over energy, so counts and shares are approximate.", "A shell's centre is the mean energy of the middle 80% of its filled states, over all its element's atoms, and its marks are the means around their 10% and 90% points. Its count includes its share of the bonds, so a formally empty shell has one too.", "Energies are from the Fermi level, and states are counted down to −12 eV, or −17 for La 5d and Si 3p. A shell may have gaps between its marks, so its centre is a mean and needn't be a level. Weight in a distant band can pull a mark far out, and the centre too.", "Densities of states are of both spins, and are converged to about 5%, except beside narrow peaks and in dips. Those at the Fermi level are averaged over about 0.1 eV, so beside a steep edge they take in its tail.", "The rest of the states lies in shells that aren't named, such as most elements' outer s, or in no orbital, as between the atoms. Most metals' empty p shells aren't projected on, so their neighbours' counts and shares take in part of that weight.", "The d shell of La is wide enough to take in part of the neighbours' states, so its weight in the filled states and at the Fermi level can be too high.", "The f shell of La is empty in the free atom, so its count is mixed in from other states, and its weight in the filled states and at the Fermi level depends much on the projection.", "The remaining notes are on the crystal's structure and ground state.", "r²SCAN can give a metal moments that are too large, or that the real one lacks, and can choose the wrong order.", "r²SCAN's large moments on Mn made several metals' volumes over 5% too large in our tests."], "structure": {"cell": {"a": 7.678}, "sites": [["La", "6b", 0, 0.5, 0.5], ["Mn", "8c", 0.1266, 0.1266, 0.1266], ["Si", "8c", 0.3089, 0.3089, 0.3089]], "relaxed_in": "r²SCAN", "starting_structure": "a calculated one from the Alexandria database"}, "values": {"filled_shells": {"La 5d": {"electrons_per_atom": 2.2, "centre_eV": -2.49, "lower_mark_eV": -6.9, "upper_mark_eV": -0.5}, "La 4f": {"electrons_per_atom": 0.2, "centre_eV": -1.54, "lower_mark_eV": -4.3, "upper_mark_eV": -0.2}, "Mn 3d": {"electrons_per_atom": 5.7, "centre_eV": -2.61, "lower_mark_eV": -4.1, "upper_mark_eV": -0.7}, "Si 3p": {"electrons_per_atom": 3.2, "centre_eV": -2.51, "lower_mark_eV": -4.4, "upper_mark_eV": -0.7}}, "states_at_the_fermi_level_per_eV_per_atom": 0.47, "mean_states_per_eV_per_atom_in_ranges_from_the_fermi_level": {"−1.5 to 0 eV": 0.73, "−0.3 to 0 eV": 0.62, "0 to 0.3 eV": 0.38, "0 to 1.5 eV": 0.74}, "shares_at_the_fermi_level_percent": {"Mn 3d": 41, "La 5d": 22, "Si 3p": 21, "La 4f": 5, "the rest": 10}, "states_at_the_fermi_level_per_eV_per_atom_of_its_element": {"La 5d": 0.39, "La 4f": 0.079, "Mn 3d": 0.53, "Si 3p": 0.27}}, "ground_state": {"method": "r²SCAN", "program": "our DFT code", "energy_above_hull_meV_per_atom": 93, "magnetic_order": "antiferromagnetic"}, "notes_on_the_results": {"notes": ["Within 1.5 eV of the Fermi level the density of states, per eV and atom and averaged over about 0.1 eV, is highest (1.32) at +0.90 eV. It stays above half of that from +0.68 to +1.08 eV. Within 1.5 eV of the Fermi level it is lowest (0.33) at +0.50 eV.", "The remaining notes are on the crystal's structure and ground state.", "Another structure of this formula, one built by analogy in space group Immm, lies 46 meV per atom below the crystal."]}, "run_times": {"this_property": ["Our DFT code, r²SCAN single point with density of states (22 atoms, 5×5×5 k-mesh, 9×9×9 k-mesh for the density of states, spin-polarised): 60 s on 16 vCPUs (AMD EPYC)."]}}